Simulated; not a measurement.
{"formula": "BaAc2MnS5", "space_group": "I4/mcm", "property": "magnetocrystalline anisotropy and orbital moments", "method": {"name": "r²SCAN with spin–orbit coupling, in the projected form, by second variation", "program": "dft", "known_error": "On insulators with first-row d³ or high-spin d⁵ ions in our tests, it missed the measured anisotropy by up to 0.35 meV per magnetic atom. On eight of those in the DFT code, second variation missed by up to 0.13 meV, which was half of that crystal's measured value, and gave the wrong sign for one with a tiny anisotropy. r²SCAN has no unique form for spins that can tilt. On 60 random magnets with small cells, in the DFT code but with older PAW data and coarser k-meshes, the spin–orbit part in its multicollinear form, which we trust less, differed from the projected form's by a median of 21%, and had the other sign for 6. In the projected form, second variation came within 10% of self-consistent runs for 56 of the 58 of those that had both."}, "notes": ["With so heavy an element, second variation can be a third off a self-consistent result.", "The anisotropy is for 0 K, and includes the dipolar energy. We haven't tested the orbital moments against measurements.", "An element's sites are numbered as they come in the structure.", "The remaining notes are on the crystal's structure and ground state.", "Without a U, the gap in r²SCAN+rVV10 of a compound with moments on an open d shell can be several times too narrow.", "r²SCAN+rVV10 can choose the wrong magnetic order, or give one to a crystal that really has none."], "caution": "Some of these results are doubtful; see the notes after them.", "structure": {"cell": {"a": 8.201, "c": 13.841}, "sites": [["Ba", "4a", 0, 0, 0.25], ["Mn", "4b", 0, 0.5, 0.25], ["Ac", "8h", 0.1616, 0.6616, 0], ["S", "4c", 0, 0, 0], ["S", "16l", 0.1515, 0.6515, 0.3612]], "relaxed_in": "r²SCAN+rVV10", "starting_structure": "a guess, made by putting other elements into another crystal's structure, and relaxing or resizing it with learned potentials"}, "values": {"anisotropy_constant_MJ_per_m3": 0.16, "anisotropy_energy_meV_per_magnetic_atom": 0.23, "easy_axis": "c", "direction_is_clear_of_the_known_error": false, "orbital_moments_μB": {"spins along c": {"Mn": 0.006}, "spins along a": {"Mn": 0.008}}}, "ground_state": {"method": "r²SCAN+rVV10", "program": "dft", "energy_above_hull_meV_per_atom": 0, "magnetic_order": "antiferromagnetic"}, "notes_on_the_results": {"notes": ["In the calculated order, spins are opposed in all of the Mn–Mn pairs at 5.80 Å and in all at 6.92 Å. The real crystal's pattern can be another.", "Spin–orbit coupling is added to the collinear state by second variation. In r²SCAN the spin moments within atomic spheres are Mn ±4.00, S2 ±0.04 μB. Without spin–orbit coupling, and on a rough k-mesh, the gap is about 2.0 eV.", "The easy axis comes out as c. Spins at right angles to it, along a, cost 0.233 meV per magnetic atom more, so K = 0.161 MJ/m³, to within about 0.019 from the k-points and their smearing. In our tests on insulators semilocal functionals have missed by as much as this K, so which direction is easiest is in some doubt.", "In meV per magnetic atom, the energy along a less that along c is made of +0.225 from spin–orbit coupling in second variation and +0.008 from the dipolar fields between the atoms (without a sample's shape). Half the change in each element's spin–orbit energy is Ba +0.002, Mn +0.111, Ac +0.125, S −0.014. That splits what two elements cause together equally between them, and would add up to the first part if second order were exact.", "Orbital moments are means over a site's atoms, projected on orthogonalised (Löwdin) atomic orbitals, in second variation, and positive where parallel to the atom's spin.", "The dipolar part is summed over the spin density of the run without spin–orbit coupling. It leaves out each atom's field on itself, taking an atom to be all the points that lie nearest to it. With touching spheres as the atoms, it would be +0.002 meV per magnetic atom, in place of +0.008.", "In its projected form, r²SCAN sees the spin density only along the direction that is being tested, so a tilt of the spins away from that direction has no exchange field.", "The finest k-mesh has 216 points, with a smearing of 0.05 eV. The directions are compared by their free energies at that smearing. The PAW data and the cutoff, of 528 eV, are the defaults of the DFT code."]}, "run_times": {"this_property": ["r²SCAN single point (18 atoms, 3×3×3 k-mesh, spin-polarised): 35 s on 8 vCPUs (Intel Xeon).", "NumPy and SciPy, dipolar sum over the spin density: 31 s on 8 vCPUs (Intel Xeon).", "r²SCAN single point with force-theorem magnetic anisotropy, continued from the converged state (18 atoms, 3×3×3 k-mesh, 6×6×6 k-mesh for the non-self-consistent bands, spin-polarised): 5.0 min on 8 vCPUs (Intel Xeon).", "Together these used 49 vCPU-minutes."]}}